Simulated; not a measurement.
{"formula": "As2Se3", "space_group": "P2_1/c", "property": "point defect", "of": {"defect": "Sn on As's site", "site": ["As", "4e", 0.374, 0.1972, 0.7646]}, "method": {"name": "r²SCAN+rVV10 supercell at one k-point, searched from several starting structures in PBEsol, corrected for its size, and set against HSE06's band edges, with the energies of the states that are stable or nearly so from a larger supercell of 120 atoms", "program": "VASP 6.6.1, with our DFT code for the band edges and the permittivity, and pydefect 0.10.1 for the correction", "known_error": "Twenty donors' levels were 0.15 eV from measured ones on average, but the seven deeper than 0.1 eV were 0.4 off and the worst 1.4; formation energies were 0.5 eV off for Schottky and Frenkel pairs, nearly all in halides, and a like calculation of neutral oxygen vacancies was 0.8 eV off; those tests had no larger supercell."}, "notes": ["The remaining notes are on the crystal's structure and ground state.", "The gap in r²SCAN+rVV10 is typically 20 to 30% too narrow, by our tests."], "caution": "Some of these results are doubtful; see the notes after them.", "values": {"host_band_gap_eV": 2.0, "stable_charges": [1, 0, -1], "transition_levels": [{"charges": "+1/0", "above_valence_band_eV": 0.6, "below_conduction_band_eV": 1.4}, {"charges": "0/-1", "above_valence_band_eV": 0.78, "below_conduction_band_eV": 1.22}], "formation_energy_with_fermi_level_at_valence_band_top_eV": {"+1": 0.38, "0": 0.98, "-1": 1.76}, "formation_energy_with_fermi_level_in_mid_gap_eV": 0.76, "growth_for_these_energies": {"favours_the_defect": "most", "chemical_potentials_from_elements_at_0_K_eV": {"Sn": -0.87, "As": 0.0}, "in_equilibrium_with": ["elemental As", "solid SnSe₂ from the Materials Project"]}, "unpaired_electrons": {"+1": 0, "0": 1, "-1": 0}, "capture_of_a_carrier": {"charge_before": 0, "captures": "electron", "zero_phonon_line_eV": 1.22, "relaxation_energy_eV": 0.39, "mean_phonon_energy_meV": 17, "huang_rhys_factor": 23.4, "classical_barrier_to_nonradiative_capture_eV": 0.45, "emission_peak_if_radiative_eV": 0.83, "emission_width_at_300_K_eV": 0.34}}, "structure": {"cell": {"a": 4.327, "b": 10.001, "c": 12.799, "beta": 109.23}, "sites": [["As", "4e", 0.1074, 0.1756, 0.4892], ["As", "4e", 0.374, 0.1972, 0.7646], ["Se", "4e", 0.1291, 0.6195, 0.5972], ["Se", "4e", 0.3164, 0.0914, 0.3468], ["Se", "4e", 0.4409, 0.7022, 0.3782]], "relaxed_in": "r²SCAN+rVV10", "starting_structure": "a measured one from the Crystallography Open Database"}, "ground_state": {"method": "r²SCAN+rVV10", "program": "our DFT code", "energy_above_hull_meV_per_atom": 0, "magnetic_order": "none"}, "notes_on_the_results": {"notes": ["Charges from +1 to −1 were calculated, in a supercell of 60 atoms whose images lie 10.0 Å apart. There, at one mean-value k-point, away from Γ, VASP relaxed 19 defect structures with PBEsol, and then, with r²SCAN+rVV10, the best at each charge that the defect held. A relaxation stops, often at its first step in the second functional, once it is predicted to gain under 4 meV more in the first or 8 meV in the second, and that gain is counted. One that runs out of steps may have up to 50 meV left. The size correction (after Kumagai and Oba) uses a static permittivity of 7.4 to 14.9 by axis. Each of two sites of As had its own search through the charges. The numbers here are for the site As2, on which the defect costs least in r²SCAN+rVV10, to within 0.05 eV, at a charge of 0.", "Aligned by the mean electrostatic potential, HSE06's valence-band top lies 0.24 eV below r²SCAN+rVV10's, and its conduction-band bottom 0.27 eV above r²SCAN+rVV10's, whose gap is 1.49 eV with the supercell's settings. Unless it is said below, a deep level stays put while those edges move, so its depth changes by that edge's shift.", "With r²SCAN+rVV10, VASP also relaxed the states that are stable or nearly so in a larger supercell, of 120 atoms whose images lie 15.7 Å apart, and corrected them likewise. That changed their energies by −0.01 eV at +1, 0.00 eV at 0, +0.03 eV at 0 with the hole trapped and −0.04 eV at −1. The results include those changes, while the structures, the relaxation that follows a capture and any other state's energy are the first cell's. Counting from the valence-band top, the first cell alone gave (+1/0) at 0.59 eV; (0/−1) at 0.82 eV.", "At a charge of −1, it has 3 Se at 2.69 to 2.74 Å, where As had 3 Se at 2.41 to 2.44 Å, and lies 0.3 Å off the site. At a charge of 0, with one unpaired electron and 65% of the atoms' spin on one Sn and two Se, it has 4 Se at 2.62 to 3.04 Å, where As had 3 Se at 2.41 to 2.44 Å. At a charge of +1, it has 4 Se at 2.54 to 2.73 Å, where As had 3 Se at 2.41 to 2.44 Å, and lies 0.4 Å off the site.", "At a charge of 0 the defect can capture an electron from the conduction-band bottom, which frees 1.22 eV. The atoms then move, by 6.4 amu^½ Å in mass-weighted distance, and give 0.39 eV to phonons, so the emission peaks at 0.83 eV. Of that relaxation, 0.04 eV is the correction for the cell's size, mostly for the ions' polarisation beyond it. The motion and its forces are only those within the cell. By the forces that set off that motion, the phonons' mean energy is 17 meV, and so the Huang–Rhys factor is 23. That makes the band 0.19 eV wide at half its height in the cold, and 0.34 eV at 300 K. The two states' parabolas cross 0.45 eV up, which is the classical barrier to capture without light. Any error in HSE06's gap passes into these energies. Stiff modes rule the phonons' mean energy, so the Huang–Rhys factor is a lower bound. In our tests in GaN, this method's emission peaks were 0.15 to 0.9 eV too low.", "The levels on the other site are only for information, and are from r²SCAN+rVV10's energies in the first supercell, counted from HSE06's valence-band top. On As1 it costs 0.16 eV less in mid-gap, and has (+1/0) unsettled at 0.13 eV; (0/−1) at 0.60 eV.", "With the Fermi level less than 0.24 eV below the conduction-band bottom its energy is below zero, so it would form until it had pushed the Fermi level back.", "The charge 0 is stable by only 0.09 eV, which is within this method's error, so it may not be stable at all. Only the nearest neighbours are listed, so longer bonds may be left out. An element's sites are numbered in the order in which the structure lists them."]}, "run_times": {"this_property": ["Our DFT code, r²SCAN single point (20 atoms, 20 k-points): 11 s on 4 vCPUs (AMD EPYC).", "Our DFT code, r²SCAN single point (20 atoms, 84 k-points): 28 s on 16 vCPUs (Intel Xeon).", "Our DFT code, r²SCAN single point with band energies, 4 runs (20 atoms): from 7 s (48 k-points, bands at 4 k-points) to 19 s (20 k-points, bands at 61 k-points) on 16 vCPUs, summing to 57 s.", "Our DFT code, HSE06 single point with band energies (20 atoms, 24 k-points, bands at 6 k-points): 3.5 min on 32 vCPUs (AMD EPYC).", "Our DFT code, r²SCAN DFPT Γ-point phonons, permittivity and Born charges with their ground state (20 atoms, 45 k-points, 140-point k-mesh for the density and further k-points of its own for the field's response): 4.2 min on 16 vCPUs (AMD EPYC).", "pydefect, finite-size charge corrections, 35 runs: 2 to 5 s each on 4 vCPUs, summing to 91 s.", "Its runs, timed or not, include those on the perfect crystal, and any on an element, but not those behind its hull of competing phases."]}}